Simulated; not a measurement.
{"formula": "K3HoSi3O9", "space_group": "Pmn2_1", "property": "electric field gradients and quadrupole couplings", "method": {"name": "r²SCAN", "program": "our DFT code", "known_error": "In our tests on 74 crystals, 83 quadrupole couplings of various elements lay typically 10% from the measured ones, and within 25% four times in five, though small ones can be far off."}, "notes": ["The gradients are for atoms at rest. Vzz is the tensor's principal value of largest size. A coupling is the size of eQVzz/h, for the isotope's tabulated quadrupole moment Q (Stone, IAEA, INDC(NDS)-0833, 2021). A site's number counts its element's sites in the structure's order.", "Any hyperfine field from the 4f moments of Ho is left out.", "The remaining notes are on the crystal's structure and ground state.", "Ho is calculated as trivalent, with its 4f electrons held in the core, so their moment and levels are left out. Its PAW file is pslibrary's, regenerated with an added f projector that was set by agreement with VASP.", "The gap in r²SCAN is usually too narrow, but the 4f levels that are left out, above all Pr's and Tb's, can really lie inside a wide gap, and make the real one narrower still."], "caution": "Some of these results are doubtful; see the notes after them.", "structure": {"cell": {"a": 13.83, "b": 5.811, "c": 12.822}, "sites": [["K", "2a", 0, 0.1621, 0], ["K", "2a", 0, 0.2214, 0.2577], ["K", "2a", 0, 0.8081, 0.7142], ["K", "2a", 0, 0.8118, 0.4642], ["K", "4b", 0.2086, 0.343, 0.776], ["Ho", "4b", 0.2401, 0.8341, 0.6113], ["Si", "4b", 0.1099, 0.3138, 0.5198], ["Si", "4b", 0.115, 0.6646, 0.0913], ["Si", "4b", 0.215, 0.8356, 0.8985], ["O", "2a", 0, 0.3292, 0.4655], ["O", "2a", 0, 0.7257, 0.1016], ["O", "4b", 0.1167, 0.0842, 0.5885], ["O", "4b", 0.131, 0.5515, 0.5796], ["O", "4b", 0.1367, 0.6733, 0.9638], ["O", "4b", 0.1351, 0.408, 0.1329], ["O", "4b", 0.1691, 0.8667, 0.1528], ["O", "4b", 0.1775, 0.288, 0.4137], ["O", "4b", 0.1873, 0.8211, 0.7775], ["O", "4b", 0.2135, 0.0903, 0.9472]], "relaxed_in": "r²SCAN", "starting_structure": "a calculated one from the Materials Project"}, "values": {"sites": {"K1": {"Vzz_1e21_V_per_m2": 2.6, "asymmetry": 0.87, "Vzz_axis": "at 54° to its shortest bond (to O)", "isotope": "39K", "quadrupole_coupling_size_MHz": 3.79, "highest_NQR_line_MHz": 2.12}, "K2": {"Vzz_1e21_V_per_m2": 2.68, "asymmetry": 0.4, "Vzz_axis": "along b", "isotope": "39K", "quadrupole_coupling_size_MHz": 3.9, "highest_NQR_line_MHz": 2.0}, "K3": {"Vzz_1e21_V_per_m2": -4.51, "asymmetry": 0.32, "Vzz_axis": "along a", "isotope": "39K", "quadrupole_coupling_size_MHz": 6.58, "highest_NQR_line_MHz": 3.35}, "K4": {"Vzz_1e21_V_per_m2": 2.78, "asymmetry": 0.6, "Vzz_axis": "at 62° to its shortest bond (to O)", "isotope": "39K", "quadrupole_coupling_size_MHz": 4.06, "highest_NQR_line_MHz": 2.14}, "K5": {"Vzz_1e21_V_per_m2": 3.48, "asymmetry": 0.22, "Vzz_axis": "at 65° to its shortest bond (to O)", "isotope": "39K", "quadrupole_coupling_size_MHz": 5.08, "highest_NQR_line_MHz": 2.56}, "Ho": {"Vzz_1e21_V_per_m2": null}, "Si1": {"Vzz_1e21_V_per_m2": -3.72, "asymmetry": 0.66}, "Si2": {"Vzz_1e21_V_per_m2": -3.25, "asymmetry": 0.67}, "Si3": {"Vzz_1e21_V_per_m2": -3.26, "asymmetry": 0.77}, "O1": {"Vzz_1e21_V_per_m2": 6.95, "asymmetry": 0.38, "isotope": "17O", "quadrupole_coupling_size_MHz": 4.3, "highest_NQR_line_MHz": 1.26}, "O2": {"Vzz_1e21_V_per_m2": 7.85, "asymmetry": 0.17, "isotope": "17O", "quadrupole_coupling_size_MHz": 4.86, "highest_NQR_line_MHz": 1.45}, "O3": {"Vzz_1e21_V_per_m2": 4.28, "asymmetry": 0.07, "isotope": "17O", "quadrupole_coupling_size_MHz": 2.65, "highest_NQR_line_MHz": 0.795}, "O4": {"Vzz_1e21_V_per_m2": 4.16, "asymmetry": 0.06, "isotope": "17O", "quadrupole_coupling_size_MHz": 2.58, "highest_NQR_line_MHz": 0.772}, "O5": {"Vzz_1e21_V_per_m2": 7.19, "asymmetry": 0.49, "isotope": "17O", "quadrupole_coupling_size_MHz": 4.45, "highest_NQR_line_MHz": 1.28}, "O6": {"Vzz_1e21_V_per_m2": 4.07, "asymmetry": 0.32, "isotope": "17O", "quadrupole_coupling_size_MHz": 2.52, "highest_NQR_line_MHz": 0.742}, "O7": {"Vzz_1e21_V_per_m2": 4.33, "asymmetry": 0.15, "isotope": "17O", "quadrupole_coupling_size_MHz": 2.68, "highest_NQR_line_MHz": 0.8}, "O8": {"Vzz_1e21_V_per_m2": 7.2, "asymmetry": 0.46, "isotope": "17O", "quadrupole_coupling_size_MHz": 4.46, "highest_NQR_line_MHz": 1.29}, "O9": {"Vzz_1e21_V_per_m2": 4.25, "asymmetry": 0.05, "isotope": "17O", "quadrupole_coupling_size_MHz": 2.63, "highest_NQR_line_MHz": 0.788}, "O10": {"Vzz_1e21_V_per_m2": 3.98, "asymmetry": 0.37, "isotope": "17O", "quadrupole_coupling_size_MHz": 2.46, "highest_NQR_line_MHz": 0.721}}}, "ground_state": {"method": "r²SCAN", "program": "our DFT code", "energy_above_hull_meV_per_atom": 7, "magnetic_order_without_4f_moments": "none"}, "notes_on_the_results": {"notes": ["In 10²¹ V/m², Vzz comes out as +6.16 (asymmetry 0.84) at Ho. That isn't given as a value, since the 4f electrons are frozen as a round shell, which leaves out their own gradient.", "Where the asymmetry is near 1, Vzz's sign and axis say little.", "The remaining notes are on the crystal's structure and ground state.", "Learned potentials relaxed some other structures of this formula and put them higher, and DFT didn't calculate them, so one may still be lower."]}, "run_times": {"this_property": ["Our DFT code, r²SCAN single point with electric field gradients (64 atoms, 40 k-points): 73 s on 16 vCPUs (AMD EPYC)."]}}